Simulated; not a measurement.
{"formula": "Fr3Na(O2)4", "space_group": "I-42m", "property": "relaxed structure and formation energy", "method": {"name": "r²SCAN", "program": "dft", "known_error": "On oxides and halides in our tests, it missed measured formation enthalpies by 0.07 eV per atom and volumes by 1% on average."}, "notes": ["DFT took every step of the relaxation. No distortion of lower symmetry was looked for, except any that an order of spins or orbitals brings, so the crystal may be unstable against one.", "The values with spin–orbit coupling rest on a further run, with no atom moved and the spins started along c. All the others leave it out.", "The hull is built from a list of measured and predicted phases of these elements, in the same method. Most of those were relaxed by a learned potential and then loosely by DFT, which in a few left the potential's cell as it was.", "A label such as Fr1 counts that element's sites, in the structure's order.", "The formation energy is relative to bcc Fr (a calculated form, as the solid has never been made), bcc Na and O₂ molecules.", "Our list of phases has no other structure of this formula, so none was compared.", "Nearly all the compounds of Fr from which the hull is built are copies of like elements' compounds, so a missing competing phase is likelier than usual.", "Francium has no stable isotope, so this crystal is radioactive.", "Where the moments lie on non-metals, the gap in r²SCAN can be far narrower than a hybrid functional's.", "r²SCAN can choose the wrong magnetic order, or give one to a crystal that really has none."], "caution": "Some of these results are doubtful; see the notes after them.", "structure": {"cell": {"a": 8.034, "c": 8.435}, "sites": [["Fr", "2a", 0, 0, 0], ["Fr", "4d", 0, 0.5, 0.25], ["Na", "2b", 0, 0, 0.5], ["O", "8i", 0.1485, 0.1485, 0.3142], ["O", "8i", 0.2287, 0.2287, 0.4299]], "relaxed_in": "r²SCAN", "before_relaxation": {"source": "a guess, made by putting other elements into another crystal's structure, with its cell estimated from like compounds, by learned potentials and a fit to DFT's volumes", "space_group": "I-42m", "cell": {"a": 7.825, "c": 8.764}, "sites": [["Fr", "2a", 0, 0, 0], ["Fr", "4d", 0, 0.5, 0.25], ["Na", "2b", 0, 0, 0.5], ["O", "8i", 0.1389, 0.1389, 0.3021], ["O", "8i", 0.2184, 0.2184, 0.4206]]}}, "values": {"formation_energy_eV_per_atom": -0.84, "energy_above_hull_meV_per_atom": 42, "band_gap_eV": 0.77, "gap_is_direct": false, "least_direct_gap_eV": 0.8, "density_g_per_cm3": 5.0, "volume_Å3_per_atom": 22.69, "magnetic_order": "antiferromagnetic", "kind_of_order_is_decided_in_this_method": false, "net_moment_μB_per_formula_unit": 0.0, "formation_energy_with_spin_orbit_eV_per_atom": -0.84, "band_gap_with_spin_orbit_eV": 0.76, "dimensions_of_bonding": 3, "is_polar": false, "nearest_neighbours_Å": {"O–O": 1.33, "Na–O": 2.3, "Fr–O": 3.11}, "neighbours": {"Fr1": "8 O at 3.14 Å", "Fr2": "12 O (4 at 3.11, 4 at 3.23 and 4 at 3.93 Å)", "Na": "8 O (4 at 2.30 and 4 at 2.67 Å)", "O1": "1 O at 1.33 Å, 1 Na at 2.30 Å and 3 Fr (2 at 3.11 and 1 at 3.14 Å)", "O2": "1 O at 1.33 Å, 1 Na at 2.67 Å and 5 Fr (1 at 3.14, 2 at 3.23 and 2 at 3.93 Å)"}, "lowest_mixture_of_other_formulas": [{"formula": "FrO2", "space_group": "I4/mmm", "share_of_atoms": 0.75, "formation_energy_eV_per_atom": -0.891, "structure_is_by_analogy": true}, {"formula": "NaO2", "space_group": "Pnnm", "share_of_atoms": 0.25, "formation_energy_eV_per_atom": -0.856, "structure_is_from": "the Materials Project"}], "energy_above_that_mixture_meV_per_atom": 42, "lower_form_from_a_second_start": {"space_group": "I4/mmm", "cell": {"a": 7.589, "c": 9.367}, "sites": [["Fr", "2a", 0, 0, 0], ["Fr", "4d", 0, 0.5, 0.25], ["Na", "2b", 0, 0, 0.5], ["O", "16m", 0.2156, 0.2156, 0.4287]]}}, "notes_on_the_results": {"notes": ["Started from a learned potential's guess instead, DFT relaxes the crystal into another form, with space group I4/mmm and 22.48 Å³ per atom, which is 31 meV per atom lower, and which the energy above the hull doesn't count. That form is antiferromagnetic, with moments of up to 0.31 μB within atomic spheres.", "Neighbours in that form: Fr1 has 8 O at 3.12 Å. Fr2 has 8 O at 3.18 Å [distorted FrO₈ cube; 8 more O at 4.05 Å]. Na has 8 O at 2.41 Å. O has 1 O at 1.34 Å, 1 Na at 2.41 Å and 3 Fr (1 at 3.12 and 2 at 3.18 Å).", "The other values and the later notes are of the crystal, and not of that form.", "The relaxed crystal is itself among the listed phases, one built by analogy with a form of Cs₃NaO₈.", "The magnetic order is undecided, since the lowest states are too close to rank with confidence.", "The gap depends on the order: in r²SCAN and on the same k-points, another state, with a net moment of 2.0 μB per formula unit, has a gap that is 0.20 eV narrower.", "The band gap is indirect, from the zone-boundary point k = (0.5, 0.5, 0) to the zone-boundary point k = (0.5, 0, 0.5). The least direct gap lies at the zone-boundary point k = (0.5, 0, 0.5). Here k is in the reciprocal axes of the conventional cell."]}, "run_times": {"relaxation_and_ground_state": ["The learned potential PET-MAD, first guess at the structure, which DFT may not use (12 atoms): 11 s on 4 vCPUs (AMD EPYC).", "r²SCAN single point, 22 runs: from 15 s (12 atoms, 75 k-points, light settings) to 94 s (12 atoms, 192 k-points, spin-polarised) on 4 vCPUs (Intel Xeon), summing to 17 min.", "r²SCAN single point, 10 runs (spin-polarised): from 10 s (24 atoms, 32 k-points, light settings) to 46 s (12 atoms, 192 k-points) on 16 vCPUs, summing to 4.0 min.", "r²SCAN relaxation, 6 runs (spin-polarised): from 32 s (12 atoms, 144 k-points, 2 steps) to 6.3 min (24 atoms, 36 k-points, 13 steps) on 16 vCPUs, summing to 15 min.", "r²SCAN relaxation (12 atoms, 32 k-points, spin-polarised, 6 steps): 2.5 min on 4 vCPUs (Intel Xeon).", "r²SCAN single point with band energies, 2 runs (12 atoms, 192 k-points, spin-polarised): 62 s (bands at 17 k-points) and 2.2 min (bands at 152 k-points) on 16 vCPUs (Intel Xeon).", "r²SCAN single point with band energies (12 atoms, 45 k-points, bands at 15 k-points, spin-polarised): 2.2 min on 4 vCPUs (Intel Xeon).", "r²SCAN+SOC single point with band energies (12 atoms, 45 k-points, bands at 15 k-points): 2.2 min on 16 vCPUs (Intel Xeon).", "Together these used 7.9 vCPU-hours."]}}